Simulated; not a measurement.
{"title": "First ligand exchange, on hydroxylated monoclinic HfO₂(-111), with 2.3 terminal OH and 2.3 bridging OH per nm²: SiMe₃(NEt₂) binds at O–H and loses NEt₂ as HNEt₂", "sort": "first ligand exchange", "process": "Steps of this sort occur in an inhibitor's adsorption for area-selective deposition. These molecules and this surface are one of many combinations that were calculated for comparison, and need not be a working process.", "equation": "O–H* + SiMe₃(NEt₂) → O–SiMe₃* + HNEt₂", "notation": "A star marks what is bound to the surface. Me is methyl and NEt₂ is diethylamido.", "surface": "hydroxylated monoclinic HfO₂(-111), with 2.3 terminal OH and 2.3 bridging OH per nm²", "molecules": ["SiMe₃(NEt₂), (diethylamino)trimethylsilane", "HNEt₂, diethylamine"], "series": [{"series": "on several surfaces: SiMe₃(NEt₂) binds at X–H and loses NEt₂ as HNEt₂", "what_changes": "the surface", "here": "hydroxylated monoclinic HfO₂(-111), with 2.3 terminal OH and 2.3 bridging OH per nm²"}, {"series": "on hydroxylated monoclinic HfO₂(-111), with 2.3 terminal OH and 2.3 bridging OH per nm²: SiMe₃L binds at O–H and loses L as HL", "what_changes": "the ligand L", "here": "NEt₂"}, {"series": "on hydroxylated monoclinic HfO₂(-111), with 2.3 terminal OH and 2.3 bridging OH per nm²: a precursor of Si binds at O–H and loses NEt₂ as HNEt₂", "what_changes": "the rest of the precursor", "here": "SiMe₃(NEt₂)"}], "method": {"slab": "The slab was cut from the bulk crystal, with 3 trilayers, of which the lowest is held. Water was split on it, at places that were sought with the learned potential PET-MAD and ranked in r²SCAN+rVV10. Its back has the same ending, which is held too. The cell has r²SCAN+rVV10's own lattice constants. A terminal OH can lean over to bridge two Hf at almost no change of energy, so an adsorbate can move it. On the like face of ZrO₂ every OH is bridging. For this record DFT relaxed all but the 45 held atoms of the slab's 126 (Hf₃₆H₁₂O₇₈), in a periodic cell of 11.87 by 12.09 Å at 114° (1.31 nm²) that is 30 Å high.", "dft": "Plane-wave PAW DFT in our DFT code, with a cutoff of 540 eV (around which the plane waves fade out), the Γ point alone, Gaussian smearing of 0.01 eV and a dipole correction. Each gas is one molecule in a box, at the same cutoff. Structures were converged on r²SCAN+rVV10's own forces, to 0.03 eV/Å unless a doubt says otherwise, by our optimiser, in which a learned potential only chooses the next point. Each energy is then a single point with a search for lower electronic states, magnetic ones included. The values in HSE06-D3(BJ), rev-vdW-DF2, RPBE and ωB97M-V are such single points on r²SCAN+rVV10's structures, and not those methods' own minima or saddles. RPBE has no dispersion term, so can put a state that dispersion binds, as it does a large adsorbed molecule, far too high.", "search": "Paths were searched with the potential PET-MAD (PET-MAD-S 1.6, learned from r²SCAN without spin), with D3(BJ) added. From 8 choices of reacting atoms it relaxed 202 poses with the bonds half made, tried to climb from 32 of them to saddles, and drove the bonds from 20 other starts, and found 22 paths, repeats included. The choices were of these sorts: at an OH bonded to one Hf, with that group's own hydrogen; at an OH bonded to two Hf, with that group's own hydrogen; at an OH bonded to two Hf, with the proton of a neighbour, an OH bonded to one Hf; at an OH bonded to one Hf, with the proton of a neighbour, an OH bonded to two Hf; at an O atom bonded to three Hf, with the proton of a neighbour, an OH bonded to two Hf; at an O atom bonded to three Hf, with the proton of a neighbour, an OH bonded to one Hf. A second learned potential made 180 further searches for saddles and relaxed 200 poses of the adsorbed gas. 8 of the lowest paths were then tried in DFT. The record gives one that runs downhill from the gas if there is one, and otherwise the lowest, preferring those without side reactions. Each saddle has a negative curvature in DFT, and was followed down on both sides. A lower path, or another reaction altogether, may exist. Any barrier between the gas and the path's start wasn't searched for in DFT.", "zero_point_terms": "They are harmonic, from the vibrations of 11 atoms at and around the reacting bonds, with all the others held. Each is for r²SCAN+rVV10's own states, and needn't suit a method whose value is between others. None is given for a value whose free molecule isn't wholly among those atoms. ", "warnings": "The optimiser's points go through the program's interface for dynamics, which can warn of a trajectory's energy whenever the search jumps to an unrelated structure. A real change of electronic state at a given structure shows against its single point, and is then listed as a doubt."}, "known_errors": ["This sort of step missed our check against measurements. Against 4 measured apparent activation energies, of silanes with silica's OH and of water with Al–CH₃, with zero-point terms added, r²SCAN+rVV10 was off by 0.27 eV on average (31% of their mean size), and too low in 2. On the same structures the error was 0.26 eV (30%) in HSE06-D3(BJ), 0.28 eV (33%) in rev-vdW-DF2, 0.48 eV (56%) in RPBE. Of 5 differences over 0.3 eV between those cases, r²SCAN+rVV10 had the right sign in 3, and was off by 0.45 eV (55%) on average. One reference was measured in supercritical CO₂, and one is our slope through two measured rates. No barrier of a metal precursor, or on a nitride, was checked. As a rough test of energies, one molecule's ligand exchanges in r²SCAN+rVV10 released this share of a whole cycle's measured heat, which includes the film's condensation: 72% for Al₂O₃.", "In 97 random steps of this kind, searched with one potential, a second search with twice the tries found a path more than 0.1 eV lower, or one with no barrier, in 16, where barriers averaged 0.9 eV. Three slower ones hadn't ended, and neither search can find a mechanism that wasn't among its routes.", "On our structures, mostly of non-metals, VASP's single points repeated 133 of r²SCAN+rVV10's barriers to 0.008 eV on average (1% of their mean size), and 159 reaction energies to 0.012 eV (1%). A finer k-mesh moved such values by under 0.01 eV on average (under 1%), and by 0.17 eV at most.", "Energies are electronic ones, extrapolated to no smearing, with no zero-point, thermal or entropy terms and no spin–orbit coupling. They hold for this slab and coverage, and the slab's size wasn't varied for this case."], "doubts": ["Some of these results are doubtful; see the notes after them."], "reacting_bonds": {"site_and_mechanism": "at an OH bonded to two Hf, with that group's own hydrogen", "bonds_to_form": ["H118–N142", "Si127–O115"], "bonds_to_break": ["O115–H118"], "bonds_free_to_break_or_stay": ["Si127–N142"]}, "outcome": "One saddle was found on the path.", "values": [{"quantity": "barrier", "definition": "The energy of the saddle less that of the adsorbed complex. The path itself starts 0.20 eV above the latter, and no barrier between those two was calculated.", "eV": {"r²SCAN+rVV10": 0.79, "HSE06-D3(BJ)": 0.86, "rev-vdW-DF2": 0.82, "RPBE": 1.3, "ωB97M-V": 0.78}, "agreement": "The slab's 4 methods with dispersion span 0.08 eV, or 10% of r²SCAN+rVV10's value.", "zero_point_term_to_add_eV": {"r²SCAN+rVV10": 0.03}}, {"quantity": "saddle's energy from the gas", "definition": "The energy of the saddle less that of the reactants apart. It's negative where the saddle lies below the gas's level.", "eV": {"r²SCAN+rVV10": -0.27, "HSE06-D3(BJ)": -0.34, "rev-vdW-DF2": -0.04, "RPBE": 1.82, "ωB97M-V": -0.32}, "agreement": "The slab's 4 methods with dispersion agree on the sign, and span 0.30 eV, or 111% of r²SCAN+rVV10's value. RPBE, without dispersion, has the opposite sign to r²SCAN+rVV10."}, {"quantity": "reverse barrier", "definition": "The energy of the saddle less that of the path's end.", "eV": {"r²SCAN+rVV10": 1.11, "HSE06-D3(BJ)": 1.17, "rev-vdW-DF2": 0.94, "RPBE": 1.04, "ωB97M-V": 1.12}, "agreement": "The slab's 4 methods with dispersion span 0.23 eV, or 21% of r²SCAN+rVV10's value.", "zero_point_term_to_add_eV": {"r²SCAN+rVV10": -0.01}}, {"quantity": "largest rise", "definition": "Each method's own largest rise from one state to a later one, between the reactants and the products, among the states that it calculated. In r²SCAN+rVV10 it's from the adsorbed complex to the saddle.", "eV": {"r²SCAN+rVV10": 0.79, "HSE06-D3(BJ)": 0.86, "rev-vdW-DF2": 0.82, "RPBE": 1.82, "ωB97M-V": 0.78}, "agreement": "The slab's 4 methods with dispersion span 0.08 eV, or 10% of r²SCAN+rVV10's value.", "zero_point_term_to_add_eV": {"r²SCAN+rVV10": 0.03}}, {"quantity": "adsorption energy", "definition": "The energy of the adsorbed complex less that of the reactants apart. It's negative where the gas binds, before it reacts. Only places near the reacting sites were searched.", "eV": {"r²SCAN+rVV10": -1.06, "HSE06-D3(BJ)": -1.2, "rev-vdW-DF2": -0.86, "RPBE": 0.52, "ωB97M-V": -1.1}, "agreement": "The slab's 4 methods with dispersion agree on the sign, and span 0.34 eV, or 32% of r²SCAN+rVV10's value. RPBE, without dispersion, has the opposite sign to r²SCAN+rVV10."}, {"quantity": "reaction energy", "definition": "The energy of the products apart less that of the reactants apart. It's negative where the step releases energy. The surface after was relaxed from this path's end, and may not be in its lowest form.", "eV": {"r²SCAN+rVV10": -0.92, "HSE06-D3(BJ)": -1.06, "rev-vdW-DF2": -0.77, "RPBE": -0.33, "ωB97M-V": -0.94}, "agreement": "The slab's 4 methods with dispersion agree on the sign, and span 0.29 eV, or 32% of r²SCAN+rVV10's value. RPBE, without dispersion, has the same sign as r²SCAN+rVV10."}, {"quantity": "reaction energy to the lowest product found", "definition": "The same equation's energy, to the lowest product of a separate search over sites and conformers, which a learned potential proposed and DFT relaxed. No path to that product was calculated. This case's series take this value. Its route or site, before it relaxed: at an OH bonded to two Hf, with the proton of a neighbour, an OH bonded to one Hf. In it O115 is bonded to Si127, Hf92 and Hf108; H118 is bonded to O121; O121 is bonded to H118, Hf97 and Hf107; Si127 is bonded to O115, C136, C128 and C132.", "eV": {"r²SCAN+rVV10": -1.16, "HSE06-D3(BJ)": -1.25, "rev-vdW-DF2": -1.0, "RPBE": -0.5, "ωB97M-V": -1.21}, "agreement": "The slab's 4 methods with dispersion agree on the sign, and span 0.25 eV, or 22% of r²SCAN+rVV10's value. RPBE, without dispersion, has the same sign as r²SCAN+rVV10."}, {"quantity": "reaction energy before anything leaves", "definition": "The energy of the path's end less that of the reactants apart.", "eV": {"r²SCAN+rVV10": -1.38, "HSE06-D3(BJ)": -1.51, "rev-vdW-DF2": -0.98, "RPBE": 0.78, "ωB97M-V": -1.44}, "agreement": "The slab's 4 methods with dispersion agree on the sign, and span 0.53 eV, or 38% of r²SCAN+rVV10's value. RPBE, without dispersion, has the opposite sign to r²SCAN+rVV10."}, {"quantity": "desorption energy of what leaves", "definition": "The energy of the products apart less that of the path's end. It includes the surface's relaxation afterwards, and no barrier to it was searched for.", "eV": {"r²SCAN+rVV10": 0.46, "HSE06-D3(BJ)": 0.45, "rev-vdW-DF2": 0.21, "RPBE": -1.11, "ωB97M-V": 0.49}, "agreement": "The slab's 4 methods with dispersion agree on the sign, and span 0.28 eV, or 61% of r²SCAN+rVV10's value. RPBE, without dispersion, has the opposite sign to r²SCAN+rVV10."}], "notes": ["No rate is given, since the barrier or the vibrations that were calculated don't support one."], "states": {"about": "All of these are r²SCAN+rVV10's, unless a key names another method. An atom's number is its place in the cell, and a bonded neighbour is any atom within about 1.3 times the sum of the covalent radii, which at a saddle can be a mere contact. Energies count from the surface before the step, with any arriving gas far away. An imaginary wavenumber is from DFT's curvature along a direction that the optimiser's model gave, so its size is a lower limit. Stiff vibrations are the harmonic ones above 1300 cm⁻¹, of the atoms around the reacting bonds alone. A slab's gap and edges are those of the whole thin slab at its k-points, surface states and underside included, so they aren't the material's own. Where a molecule has no bound empty level, its LUMO is a state of its box. The dipole is the whole cell's, and is positive where its positive end is on top.", "in_order": [{"state": "the surface before the step", "is": "a minimum", "lengths_Å": {"O115–H118": 0.99}, "stiff_vibrations_per_cm": [3172], "bonded_neighbours_Å": {"O115": "H118 0.99, Hf108 2.12, Hf92 2.17", "H118": "O115 0.99"}, "bader_charges_e": {"O115": -1.32, "H118": 0.63}, "gap_eV": {"r²SCAN+rVV10": 4.86, "HSE06-D3(BJ)": 5.98}, "band_edges_from_the_vacuum_eV": {"r²SCAN+rVV10": {"highest_filled": -7.01, "lowest_empty": -2.15}, "HSE06-D3(BJ)": {"highest_filled": -7.74, "lowest_empty": -1.76}}, "dipole_e_Å": 0.01}, {"state": "the arriving gas", "is": "a molecule of SiC₇H₁₉N", "lengths_Å": {"Si127–N142": 1.73}, "bonded_neighbours_Å": {"Si127": "N142 1.73, C136 1.87, C132 1.87, C128 1.88", "N142": "C143 1.45, C141 1.46, Si127 1.73"}, "bader_charges_e": {"Si127": 3.02, "N142": -1.53}, "homo_lumo_gap_eV": {"r²SCAN+rVV10": 4.64, "HSE06-D3(BJ)": 5.0}}, {"state": "the adsorbed complex", "is": "a minimum off the path, the lowest that was found with the gas whole, which may lie at another site", "energy_eV": -1.06, "lengths_Å": {"Si127–N142": 1.75, "H151–Hf107": 2.59, "H137–Hf100": 2.61}, "stiff_vibrations_per_cm": [3197], "bonded_neighbours_Å": {"Hf100": "O79 1.99, O103 2.11, O94 2.13, O112 2.13, O109 2.14, O88 2.25", "Hf107": "O83 2.00, O96 2.05, O85 2.12, O109 2.14, O116 2.15, O114 2.25", "Si127": "N142 1.75, C132 1.86, C128 1.87, C136 1.88", "H137": "C136 1.10", "N142": "C143 1.46, C141 1.47, Si127 1.75", "H151": "C143 1.11"}, "bader_charges_e": {"Hf100": 2.7, "Hf107": 2.72, "Si127": 3.01, "H137": -0.01, "N142": -1.5, "H151": -0.07, "sum over the atoms from the gas": 0.05}, "gap_eV": {"r²SCAN+rVV10": 3.76, "HSE06-D3(BJ)": 4.78}, "dipole_e_Å": 0.41}, {"state": "the path's start", "is": "a minimum", "energy_eV": -0.86, "lengths_Å": {"H118–N142": 1.7, "Si127–O115": 3.43, "O115–H118": 1.01, "Si127–N142": 1.76}}, {"state": "the saddle", "is": "a saddle", "energy_eV": -0.27, "lengths_Å": {"H118–N142": 1.03, "Si127–O115": 2.14, "O115–H118": 2.15, "Si127–N142": 1.93}, "angles_deg": {"O115–H118–N142": 106, "Si127–N142–H118": 105, "H118–O115–Si127": 68, "N142–Si127–O115": 80}, "imaginary_wavenumber_per_cm": 90, "stiff_vibrations_per_cm": [1470, 3297], "bonded_neighbours_Å": {"O115": "Hf92 2.07, Hf108 2.11, Si127 2.14", "H118": "N142 1.03", "Si127": "C136 1.88, C132 1.89, C128 1.92, N142 1.93, O115 2.14", "N142": "H118 1.03, C141 1.50, C143 1.50, Si127 1.93"}, "bader_charges_e": {"O115": -1.37, "H118": 0.46, "Si127": 2.98, "N142": -1.27}, "gap_eV": {"r²SCAN+rVV10": 4.74, "HSE06-D3(BJ)": 5.72}, "dipole_e_Å": 0.63}, {"state": "the path's end", "is": "a minimum", "energy_eV": -1.38, "lengths_Å": {"H118–N142": 1.02, "Si127–O115": 1.66, "O115–H118": 3.22, "Si127–N142": 3.92}, "stiff_vibrations_per_cm": [1499, 3480], "bonded_neighbours_Å": {"O115": "Si127 1.66, Hf108 2.18, Hf92 2.18", "H118": "N142 1.02", "Si127": "O115 1.66, C128 1.86, C136 1.86, C132 1.90", "N142": "H118 1.02, C143 1.45, C141 1.47"}, "bader_charges_e": {"O115": -1.55, "H118": 0.35, "Si127": 3.04, "N142": -1.03}, "gap_eV": {"r²SCAN+rVV10": 3.79, "HSE06-D3(BJ)": 4.88}, "dipole_e_Å": 0.31, "other_bonds_since_the_reactants": "Hf108–C132 formed"}, {"state": "the surface after the step", "is": "a minimum", "lengths_Å": {"Si127–O115": 1.67}, "bonded_neighbours_Å": {"O115": "Si127 1.67, Hf92 2.14, Hf108 2.16", "Si127": "O115 1.67, C128 1.86, C136 1.87, C132 1.87"}, "bader_charges_e": {"O115": -1.53, "Si127": 3.05}, "gap_eV": {"r²SCAN+rVV10": 4.86, "HSE06-D3(BJ)": 5.98}, "band_edges_from_the_vacuum_eV": {"r²SCAN+rVV10": {"highest_filled": -6.72, "lowest_empty": -1.87}, "HSE06-D3(BJ)": {"highest_filled": -7.46, "lowest_empty": -1.48}}, "dipole_e_Å": 0.21}, {"state": "the leaving gas", "is": "a molecule of C₄H₁₁N", "lengths_Å": {"H118–N142": 1.02}, "stiff_vibrations_per_cm": [1470, 3471], "bonded_neighbours_Å": {"H118": "N142 1.02", "N142": "H118 1.02, C141 1.45, C143 1.45"}, "bader_charges_e": {"H118": 0.33, "N142": -1.04}, "homo_lumo_gap_eV": {"r²SCAN+rVV10": 5.14, "HSE06-D3(BJ)": 5.57}}]}, "structures": {"about": "Positions in Å of the reacting groups and the atoms that hold them, with the vacuum along +z. The slab is periodic in its plane, so two bonded atoms may be printed a cell apart. The minima and saddles are r²SCAN+rVV10's.", "the path's start": "Hf92 7.75 5.36 14.50; Hf108 5.03 7.16 15.08; O115 6.71 6.33 16.07; H118 6.88 6.11 17.04; Si127 5.47 5.72 19.21; C128 5.34 6.00 21.05; H129 5.76 6.96 21.35; H130 5.87 5.22 21.62; H131 4.29 5.98 21.37; C132 4.63 7.15 18.31; H133 3.90 7.67 18.92; H134 5.36 7.89 17.96; H135 4.07 6.74 17.46; C136 4.64 4.12 18.72; H137 5.10 3.24 19.18; H138 4.70 4.00 17.64; H139 3.59 4.12 19.01; C140 9.34 6.88 18.58; C141 7.99 6.71 19.26; N142 7.14 5.67 18.66; C143 7.80 4.36 18.50; C144 8.22 3.68 19.79; H145 9.85 7.76 18.99; H146 10.00 6.02 18.74; H147 9.20 7.01 17.51; H148 8.15 6.53 20.33; H149 7.45 7.66 19.18; H150 7.12 3.71 17.94; H151 8.67 4.50 17.85; H152 8.93 4.29 20.36; H153 7.36 3.48 20.43; H154 8.71 2.73 19.57", "the saddle": "Hf92 7.70 5.38 14.54; Hf108 5.06 7.13 15.13; O115 6.65 6.18 16.13; H118 8.54 6.05 17.16; Si127 6.39 5.96 18.24; C128 6.38 6.10 20.16; H129 6.72 7.07 20.53; H130 6.90 5.33 20.72; H131 5.32 6.03 20.45; C132 5.35 7.52 17.96; H133 4.99 7.98 18.88; H134 5.90 8.28 17.40; H135 4.42 7.24 17.44; C136 5.56 4.30 18.00; H137 6.19 3.55 17.51; H138 4.69 4.47 17.36; H139 5.23 3.88 18.95; C140 10.48 7.04 18.48; C141 9.07 6.77 18.99; N142 8.31 5.81 18.13; C143 8.82 4.39 18.23; C144 8.61 3.68 19.56; H145 11.01 7.68 19.19; H146 11.08 6.14 18.35; H147 10.45 7.59 17.53; H148 9.08 6.37 20.01; H149 8.50 7.69 19.01; H150 8.32 3.83 17.44; H151 9.88 4.43 17.99; H152 9.03 4.24 20.40; H153 7.56 3.48 19.75; H154 9.14 2.73 19.50", "the path's end": "Hf92 7.74 5.37 14.52; Hf108 4.99 7.18 15.07; O115 6.64 6.28 16.17; H118 9.14 5.39 17.98; Si127 6.13 6.15 17.75; C128 7.25 7.00 18.96; H129 7.76 7.85 18.48; H130 7.98 6.33 19.42; H131 6.63 7.41 19.77; C132 4.52 7.14 17.89; H133 4.18 6.91 18.90; H134 4.68 8.22 17.86; H135 3.65 6.90 17.27; C136 5.83 4.37 18.21; H137 6.65 3.72 17.92; H138 4.92 3.99 17.74; H139 5.70 4.28 19.30; C140 11.18 6.95 17.96; C141 10.67 6.08 19.10; N142 9.77 5.00 18.69; C143 10.45 3.87 18.08; C144 11.08 2.93 19.09; H145 11.83 7.76 18.31; H146 11.78 6.36 17.26; H147 10.33 7.43 17.47; H148 11.52 5.63 19.63; H149 10.15 6.70 19.83; H150 9.68 3.31 17.52; H151 11.23 4.22 17.38; H152 11.86 3.43 19.66; H153 10.33 2.56 19.78; H154 11.54 2.09 18.57"}, "notes_on_the_results": {"doubts": ["Another proposed path, which might be lower, came to nothing in DFT. The path has a hump, at which no saddle was found."]}, "run_times": ["search for the step's paths with the learned potential PET-MAD and D3(BJ) (154 atoms): 7,571 s on 16 vCPUs (AMD EPYC).", "first guesses at the step's saddles with the learned potential PET-MAD and D3(BJ) (154 atoms): 904 s on 16 vCPUs (AMD EPYC).", "searches for saddles and their ends with a learned potential, and not DFT, 3 runs (154 atoms): 44 to 351 s each on one shared H100.", "turning groups about their bonds, with no energies: 4 s on 4 vCPUs (AMD EPYC).", "relaxations with a learned potential, and not DFT, 2 runs (138 to 154 atoms): 39 to 68 s each on one shared H100.", "checks of the proposed structures with the learned potential PET-MAD and D3(BJ), 2 runs (154 atoms): 75 to 367 s each on 8 vCPUs (AMD EPYC).", "r²SCAN+rVV10 relaxation in our DFT code, with the learned potential PET-MAD choosing the steps, 10 runs (126 to 154 atoms): 46 to 180 s each on 16 vCPUs (AMD EPYC, Intel Xeon).", "r²SCAN+rVV10 single point in our DFT code, with a search for lower electronic states, 13 runs (126 to 154 atoms): 105 to 593 s each on 16 vCPUs (AMD EPYC, Intel Xeon).", "r²SCAN+rVV10 relaxation of a molecule in our DFT code, with the learned potential PET-MAD choosing the steps, 3 runs (16 to 28 atoms): 45 to 74 s each on 8 vCPUs (AMD EPYC).", "r²SCAN+rVV10 single point of a molecule in our DFT code, with a search for lower electronic states, 3 runs (16 to 28 atoms): 44 to 56 s each on 8 vCPUs (AMD EPYC).", "r²SCAN+rVV10 search for saddles and their ends in our DFT code, with the learned potential PET-MAD choosing the steps (154 atoms): 15,954 s on 16 vCPUs (AMD EPYC).", "search for the lowest product with the learned potential PET-MAD and D3(BJ) (154 atoms): 559 s on 16 vCPUs (Intel Xeon).", "rev-vdW-DF2 single point in our DFT code, with a search for lower electronic states, 2 runs (126 to 138 atoms): 72 to 96 s each on 16 vCPUs (AMD EPYC).", "RPBE single point in our DFT code, with a search for lower electronic states, 2 runs (126 to 138 atoms): 59 to 60 s each on 16 vCPUs (AMD EPYC).", "HSE06-D3(BJ) single point in our DFT code, with a search for lower electronic states, 2 runs (126 to 138 atoms): 18 to 22 s each on one H200.", "ωB97M-V single point in our DFT code, with a search for lower electronic states, 2 runs (126 to 138 atoms): 56 to 60 s each on one H200.", "rev-vdW-DF2 single point of a molecule in our DFT code, with a search for lower electronic states, 2 runs (16 to 28 atoms): 35 to 60 s each on 8 vCPUs (AMD EPYC).", "RPBE single point of a molecule in our DFT code, with a search for lower electronic states, 2 runs (16 to 28 atoms): 22 to 25 s each on 8 vCPUs (AMD EPYC).", "HSE06-D3(BJ) single point of a molecule in our DFT code, with a search for lower electronic states (28 atoms): 13 s on one H200.", "ωB97M-V single point of a molecule in our DFT code, with a search for lower electronic states (28 atoms): 16 s on one H200.", "HSE06-D3(BJ) single point of a molecule in our DFT code, with a search for lower electronic states (16 atoms): 51 s on 8 vCPUs (AMD EPYC).", "ωB97M-V single point of a molecule in our DFT code, with a search for lower electronic states (16 atoms): 119 s on 8 vCPUs (AMD EPYC).", "rev-vdW-DF2 single points on 4 structures in our DFT code, with a search for lower electronic states (154 atoms): 385 s on 16 vCPUs (AMD EPYC).", "RPBE single points on 4 structures in our DFT code, with a search for lower electronic states (154 atoms): 807 s on 16 vCPUs (AMD EPYC).", "HSE06-D3(BJ) single points on 4 structures in our DFT code, with a search for lower electronic states (154 atoms): 80 s on one H200.", "ωB97M-V single points on 4 structures in our DFT code, with a search for lower electronic states (154 atoms): 208 s on one H200.", "r²SCAN+rVV10 force constants by finite differences in our DFT code, 5 runs (126 to 154 atoms): 403 to 1,770 s each on 16 vCPUs (AMD EPYC).", "r²SCAN+rVV10 force constants by finite differences in our DFT code, 2 runs (16 to 28 atoms): 161 to 618 s each on 8 vCPUs (AMD EPYC)."]}